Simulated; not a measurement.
{"formula": "MnGa6", "space_group": "P2_1/m", "property": "relaxed structure and formation energy", "method": {"name": "r²SCAN", "program": "dft", "known_error": "On magnetic metals in our tests, it missed measured formation enthalpies by 0.08 eV per atom and volumes by 2% on average. Its competing phases and elements may have used any of our builds. Put on one zero, their energies agreed within 0.13 meV per atom in nine of ten, but about one magnetic run in fifty ended in another state."}, "notes": ["A learned potential took the relaxation's first steps, and DFT finished it. No distortion of lower symmetry was looked for, except any that an order of spins or orbitals brings, so the crystal may be unstable against one.", "The hull is built from a list of measured and predicted phases of these elements, in the same method. Most of those were relaxed by a learned potential and then loosely by DFT, which in a few left the potential's cell as it was.", "In our tests the cohesive energies of 22 transition metals missed by 0.4 eV per atom on average, and a compound carries its elements' errors in proportion.", "The states at the Fermi level are averaged over about 0.1 eV.", "A label such as Ga1 counts that element's sites, in the structure's order.", "The formation energy is relative to antiferromagnetic δ-Mn (lower in r²SCAN than its usual form) and α-Ga.", "r²SCAN can give a metal moments that are too large, or that the real one lacks, and can choose the wrong order."], "caution": "Some of these results are doubtful; see the notes after them.", "values": {"formation_energy_eV_per_atom": 0.004, "energy_above_hull_meV_per_atom": 104, "cohesive_energy_eV_per_atom": 2.89, "band_gap_eV": 0.0, "states_at_fermi_level_per_eV_per_atom": 0.38, "unenhanced_sommerfeld_coefficient_mJ_per_K2_per_mol_of_atoms": 0.89, "density_g_per_cm3": 6.41, "volume_Å3_per_atom": 17.52, "magnetic_order": "antiferromagnetic", "kind_of_order_is_decided_in_this_method": true, "net_moment_μB_per_formula_unit": 0.0, "dimensions_of_bonding": 3, "is_polar": false, "nearest_neighbours_Å": {"Mn–Ga": 2.45, "Ga–Ga": 2.58}, "neighbours": {"Mn": "9 Ga at 2.45 to 2.62 Å", "Ga1": "2 Mn at 2.45 and 2.49 Å (177° apart) and 7 Ga at 2.76 to 3.14 Å", "Ga2": "1 Mn at 2.55 Å and 7 Ga at 2.69 to 3.03 Å", "Ga3": "2 Mn at 2.56 and 2.62 Å and 6 Ga at 2.62 to 2.78 Å", "Ga4": "7 Ga (5 at 2.58 to 2.69 and 2 at 3.03 to 3.14 Å) and 1 Mn at 2.59 Å"}, "lowest_mixture_of_other_formulas": [{"formula": "MnGa4", "space_group": "Im-3m", "share_of_atoms": 0.714, "formation_energy_eV_per_atom": -0.14, "structure_is_from": "the Materials Project"}, {"formula": "Ga", "share_of_atoms": 0.286}], "energy_above_that_mixture_meV_per_atom": 104}, "structure": {"cell": {"a": 4.942, "b": 8.391, "c": 6.123, "beta": 105.05}, "sites": [["Mn", "2e", 0.0374, 0.25, 0.1061], ["Ga", "2e", 0.5295, 0.25, 0.0957], ["Ga", "2e", 0.7409, 0.25, 0.6976], ["Ga", "4f", 0.1592, 0.0267, 0.8482], ["Ga", "4f", 0.2823, 0.0911, 0.4661]], "relaxed_in": "r²SCAN", "before_relaxation": {"source": "a calculated one from the Alexandria database", "space_group": "Cmcm", "cell": {"a": 7.606, "b": 6.56, "c": 8.986}, "sites": [["Mn", "4c", 0, 0.0584, 0.25], ["Ga", "8e", 0.1727, 0, 0], ["Ga", "8f", 0, 0.3739, 0.1023], ["Ga", "8g", 0.1824, 0.7296, 0.25]]}}, "notes_on_the_results": {"notes": ["The crystal's relaxation began in space group Cmcm with 14 atoms in the primitive cell, and didn't keep that symmetry.", "Another structure of this formula, one from the Materials Project in space group P2_1/m too but with its atoms arranged differently, lies 9 meV per atom above the crystal.", "Against the structure on which the magnetic orders were first compared, the lowest one's relaxation strains the crystal by up to 11.8% and shifts atoms by up to 1.19 Å."]}, "run_times": {"relaxation_and_ground_state": ["The learned potential PET-OMat, first guess at the structure, which DFT may not use (14 atoms): 7 s on 4 vCPUs (Intel Xeon).", "r²SCAN single point (14 atoms, 48 k-points, spin-polarised): 17 s on 4 vCPUs (AMD EPYC).", "r²SCAN single point, 34 runs (spin-polarised): from 8 s (14 atoms, 240 k-points, light settings) to 53 s (28 atoms, 200 k-points) on 16 vCPUs (AMD EPYC), summing to 12 min.", "r²SCAN relaxation, 18 runs (spin-polarised): from 20 s (14 atoms, 192 k-points, 8 steps) to 2.7 min (28 atoms, 200 k-points, 6 steps) on 16 vCPUs (AMD EPYC), summing to 21 min.", "r²SCAN single point with band energies (28 atoms, 200 k-points, bands at 171 k-points, spin-polarised): 1.9 min on 16 vCPUs (AMD EPYC).", "Together these used 9.2 vCPU-hours."]}}